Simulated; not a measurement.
{"formula": "CaGe2O5", "space_group": "Pbam", "property": "point defect", "of": {"defect": "O vacancy", "site": ["O", "4f", 0, 0.5, 0.2918]}, "method": {"name": "DD-RSH-CAM supercell at one k-point, with the atoms held where r²SCAN left them after a search in PBEsol, and corrected for its size", "program": "VASP 6.6.1, with our DFT code for the band gap and the permittivities, and pydefect 0.10.1 for the correction", "known_error": "Seven anion vacancies' levels were 0.2 eV from measured ones on average."}, "notes": ["In our tests on nine oxides of Zn, Cd or main-group metals, DD-RSH-CAM's gap was always wider than the measured one, by 0.7 eV on average. So this gap may be too wide, and levels may lie nearer one edge or both than is given.", "The remaining notes are on the crystal's structure and ground state.", "The measured crystal that matches it was made under high pressure, and may be only metastable at normal pressure.", "The gap in r²SCAN is typically 20 to 30% too narrow, by our tests."], "caution": "Some of these results are doubtful; see the notes after them.", "values": {"host_band_gap_eV": 6.44, "stable_charges": [2, 0], "further_charges_may_be_stable": true, "transition_levels": [{"charges": "+2/0", "above_valence_band_eV": 4.97, "below_conduction_band_eV": 1.46}]}, "structure": {"cell": {"a": 7.314, "b": 8.294, "c": 5.722}, "sites": [["Ca", "4g", 0.1352, 0.3337, 0], ["Ge", "4e", 0, 0, 0.2466], ["Ge", "4h", 0.1086, 0.6458, 0.5], ["O", "4f", 0, 0.5, 0.2918], ["O", "4g", 0.1573, 0.0552, 0], ["O", "4h", 0.1567, 0.0719, 0.5], ["O", "8i", 0.1057, 0.7926, 0.2602]], "relaxed_in": "r²SCAN", "starting_structure": "a measured one from the Crystallography Open Database"}, "ground_state": {"method": "r²SCAN", "program": "our DFT code", "energy_above_hull_meV_per_atom": 0, "magnetic_order": "none"}, "notes_on_the_results": {"notes": ["Charges from +2 to 0 were calculated, in a supercell of 128 atoms whose images lie 11.4 Å apart. There, at one mean-value k-point, away from Γ, VASP relaxed nine defect structures with PBEsol, and then, with r²SCAN, the best at each charge that the defect held. A relaxation stops, often at its first step in the second functional, once it is predicted to gain under 4 meV more in the first or 8 meV in the second, and that gain is counted. One that runs out of steps may have up to 50 meV left. The size correction (after Kumagai and Oba) uses a static permittivity of 9.2 to 10.8 by axis. Of three sites it is on the one that is lowest at a charge of +2, by 1.15 and 1.49 eV in PBEsol. Its other charges were started only there, and on another site its levels may differ. Of the four sites that O has, only three were calculated.", "VASP then ran DD-RSH-CAM on three of the defect's structures and on the perfect cell, with the atoms held. Those are the states that were stable in r²SCAN or might become so, and the hybrid hasn't tested any other charge. The valence-band top is the perfect cell's highest level, moved by r²SCAN's step from its k-point to the true top, and the gap of 6.4 eV is DD-RSH-CAM's by our DFT code. DD-RSH-CAM's share of exact exchange falls from 100% at short range to 27% at long range, which is the inverse of the crystal's electronic permittivity, and is half way between at 0.3 Å.", "As the Fermi level rises through the gap, the defect's charge goes from +2 to 0. (+2/0) lies 4.97 eV above the valence-band top and 1.46 eV below the conduction-band bottom. It takes more than one electron at once (negative U), and there the charge +1 lies 0.34 eV higher. No negative state was found to be stable in the gap.", "Counting from the valence-band top, the study from r²SCAN's energies, in HSE06's gap of 4.9 eV, has (+2/0) at 3.58 eV. That puts (+2/0) 1.30 eV below HSE06's conduction-band bottom.", "At a charge of +2, its 2 nearest Ge (at first 1.87 Å away) move about 0.25 Å outwards. At a charge of 0, its 2 nearest Ge (at first 1.87 Å away) move about 0.05 Å inwards.", "At a charge of +1, DD-RSH-CAM leaves a force of 0.9 eV/Å, net of any in the perfect cell, on an atom of a localised state that misses being stable by 0.34 eV, so that state might gain up to some tenths of an eV by relaxing.", "No run was made at a negative charge, since the search stops where PBEsol shows no level of the defect's own for more electrons, so such a state isn't ruled out."]}, "run_times": {"this_property": ["Our DFT code, r²SCAN DFPT permittivity and Born charges with their ground state (32 atoms, 24 k-points, further k-points of its own for the field's response): 35 s on 16 vCPUs (AMD EPYC).", "Our DFT code, RPA@r²SCAN dielectric matrix at one q-point with its ground state (32 atoms, 2 k-points, 1,448 empty bands, 150 eV screening cutoff): 47 s on 16 vCPUs (AMD EPYC).", "Our DFT code, DD-RSH-CAM single point (32 atoms, 16 k-points): 86 s on 16 vCPUs (AMD EPYC).", "Our DFT code, DD-RSH-CAM's screened stand-in single point with band energies (32 atoms, 16 k-points, bands at 1 k-point): 89 s on 16 vCPUs (AMD EPYC).", "Our DFT code, r²SCAN single point (32 atoms, 24 k-points): 15 s on 4 vCPUs (AMD EPYC).", "Our DFT code, HSE06 single point with band energies (32 atoms, 16 k-points, bands at 1 k-point): 75 s on 16 vCPUs (AMD EPYC).", "Our DFT code, r²SCAN single point with band energies (32 atoms, 60 k-points, bands at 4 k-points): 20 s on 4 vCPUs (AMD EPYC).", "Our DFT code, r²SCAN DFPT Γ-point phonons, permittivity and Born charges with their ground state (32 atoms, 24 k-points, further k-points of its own for the field's response): 90 s on 16 vCPUs (AMD EPYC).", "pydefect, finite-size charge corrections, 10 runs: 2 to 3 s each on 4 vCPUs, summing to 25 s.", "Its runs, timed or not, include those on the perfect crystal, and the semilocal search for the defect's structures."]}}